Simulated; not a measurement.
{"formula": "TiAgB", "space_group": "R3m", "property": "electric field gradients and quadrupole couplings", "method": {"name": "r²SCAN", "program": "dft", "known_error": "In our tests on 74 crystals, 83 quadrupole couplings of various elements lay typically 10% from the measured ones, and within 25% four times in five, though small ones can be far off."}, "notes": ["The gradients are for atoms at rest. Vzz is the tensor's principal value of largest size. A coupling is the size of eQVzz/h, for the isotope's tabulated quadrupole moment Q (Stone, IAEA, INDC(NDS)-0833, 2021). A site's number counts its element's sites in the structure's order."], "caution": "Some of these results are doubtful; see the notes after them.", "values": {"sites": {"Ti1": {"Vzz_1e21_V_per_m2": 2.72, "asymmetry": 0.0, "isotope": "49Ti", "quadrupole_coupling_size_MHz": 16.3, "highest_NQR_line_MHz": 3.48}, "Ti2": {"Vzz_1e21_V_per_m2": 2.72, "asymmetry": 0.0, "isotope": "49Ti", "quadrupole_coupling_size_MHz": 16.2, "highest_NQR_line_MHz": 3.48}, "Ag1": {"Vzz_1e21_V_per_m2": 1.35, "asymmetry": 0.0}, "Ag2": {"Vzz_1e21_V_per_m2": 0.32, "asymmetry": 0.0}, "B1": {"Vzz_1e21_V_per_m2": 0.07, "asymmetry": 0.0, "Vzz_axis": "along c", "isotope": "11B", "quadrupole_coupling_size_MHz": 0.069, "highest_NQR_line_MHz": 0.035}, "B2": {"Vzz_1e21_V_per_m2": 0.01}}}, "structure": {"cell": {"a": 3.009, "c": 30.168}, "sites": [["Ti", "3a", 0, 0, 0], ["Ti", "3a", 0, 0, 0.103], ["Ag", "3a", 0, 0, 0.2573], ["Ag", "3a", 0, 0, 0.5126], ["B", "3a", 0, 0, 0.3848], ["B", "3a", 0, 0, 0.7182]], "relaxed_in": "r²SCAN", "starting_structure": "a calculated one from the Alexandria database"}, "ground_state": {"method": "r²SCAN", "program": "dft", "energy_above_hull_meV_per_atom": 81, "magnetic_order": "none"}, "notes_on_the_results": {"notes": ["By Löwdin's projections, B1's p orbital along the axis of Vzz holds 0.99 electrons, and the two across it 0.87 each on average; B2's p orbital along the axis of Vzz holds 1.00 electrons, and the two across it 0.87 each on average. These counts move charge from anions to cations, so they compare only between sites with like neighbours, and to about 0.03 electron. In our tests an imbalance of under 0.2 electron followed the gradient poorly.", "At Ti1, Ti2, Ag1 and Ag2, a coarser mesh of k-points may change the gradient by up to a quarter, or by 0.04 × 10²¹ V/m² where it is small.", "At B2 the asymmetry comes out as 0.00, with Vzz along c, and 11B's coupling and highest NQR line as 0.0061 and 0.003 MHz. Only Vzz is given as a value, and it shows only that the gradient is near zero, since in a metal so small a one may be mostly the k-mesh's noise."]}, "run_times": {"this_property": ["r²SCAN single point with electric field gradients (6 atoms, 5,488 k-points): 14 s on 16 vCPUs (AMD EPYC).", "r²SCAN single point with electric field gradients (6 atoms, 2,646 k-points): 33 s on 4 vCPUs (Intel Xeon).", "r²SCAN single point (6 atoms, 1,024 k-points): 20 s on 4 vCPUs (Intel Xeon).", "Together these used 7.3 vCPU-minutes."]}}